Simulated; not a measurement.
{"formula": "YN", "space_group": "Fm-3m", "property": "surface energy and band edges", "of": {"face": "(1 0 0)", "termination": "YN, with YN at 2.45 Å beneath it as cut"}, "method": {"name": "r²SCAN on a slab, with HSE06 for the band edges that are marked so", "program": "dft", "known_error": "In our tests on ten faces, ionisation energies were on average 0.4 eV off in HSE06 and 0.8 in r²SCAN, and up to 1.1 and 1.7 too low (MgO), and seven faces' affinities 0.3 and 0.4 eV off on average, and up to 0.9 and 1.2; the surface energy is untested."}, "notes": ["The cut breaks 16.7 Y–N (2.45 Å) bonds per nm², for the two new faces together.", "The slab is bare and stoichiometric. A learned potential (PET-OMat) chose its cut and starting positions, from which r²SCAN relaxed it, with its middle held. A reconstruction may have been missed."], "values": {"surface_energy_J_per_m2": 1.13, "ionisation_energy_eV": 3.41, "electron_affinity_eV": 2.83, "ionisation_energy_hse06_eV": 3.74, "electron_affinity_hse06_eV": 2.65, "gap_at_face_eV": 0.58, "tensile_surface_stress_averaged_over_directions_N_per_m": 2.6, "outer_atoms_move_out_from_slab_middle_A": {"Y": -0.06, "N": -0.11}}, "structure": {"cell": {"a": 4.896}, "sites": [["Y", "4a", 0, 0, 0], ["N", "4b", 0.5, 0.5, 0.5]], "relaxed_in": "r²SCAN", "starting_structure": "a measured one from the Crystallography Open Database", "slab": {"atoms": 18, "thickness_A": 22.0, "surface_cell": {"a": 3.46, "b": 3.46, "gamma": 90.0}}}, "ground_state": {"method": "r²SCAN", "program": "dft", "energy_above_hull_meV_per_atom": 0, "magnetic_order": "none"}, "notes_on_the_results": {"notes": ["The remaining notes are on the crystal's structure and ground state.", "At its size, the gap in r²SCAN is typically 20 to 40% too narrow, by our tests, and can be under half the real one."]}, "run_times": {"this_property": ["The learned potential PET-OMat, screening and relaxations of candidate slabs, 3 runs (at most 128 atoms): from 24 s (1 face) to 37 s (7 faces) on 16 vCPUs (AMD EPYC), summing to 91 s.", "r²SCAN relaxation in a fixed cell (12 atoms, 49 k-points, cell with vacuum, 4 steps): 15 s on 4 vCPUs (AMD EPYC).", "r²SCAN relaxation in a fixed cell, 7 runs (cell with vacuum): from 8 s (18 atoms, 49 k-points, 3 steps) to 85 s (36 atoms, 20 k-points, 5 steps) on 16 vCPUs, summing to 5.3 min.", "r²SCAN single point, 12 runs: from 2 s (2 atoms, 1,134 k-points) to 36 s (24 atoms, 54 k-points, cell with vacuum) on 4 vCPUs (AMD EPYC), summing to 2.7 min.", "r²SCAN single point, 4 runs (cell with vacuum): from 11 s (28 atoms, 36 k-points) to 25 s (48 atoms, 30 k-points) on 16 vCPUs (AMD EPYC), summing to 75 s.", "r²SCAN single point with band energies, 4 runs (cell with vacuum): from 11 s (18 atoms, 81 k-points, bands at 28 k-points) to 57 s (48 atoms, 30 k-points, bands at 22 k-points) on 16 vCPUs, summing to 2.1 min.", "r²SCAN single point with band energies, 2 runs (2 atoms, bands at 1 k-point): 1 s (8×8×8 k-mesh) and 1 s (9×9×9 k-mesh) on 4 vCPUs (AMD EPYC).", "HSE06 single point, 5 runs: from 3 s (2 atoms, 8×8×8 k-mesh) to 10 min (36 atoms, 12 k-points, cell with vacuum) on 16 vCPUs, summing to 17 min.", "Together these used 7.4 vCPU-hours.", "These runs were for 4 cuts of its faces together."]}}